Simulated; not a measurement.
{"formula": "Zn2P2S6", "space_group": "C2/m", "property": "relaxed structure and ground state", "method": {"name": "LAK", "program": "VASP 6.6.1", "in_general": "The crystal is relaxed with density functional theory in VASP, a plane-wave PAW code, using LAK, a meta-GGA functional, with spin. DFT starts from a learned potential's guess (PET-MAD or PET-OMat) where that lies near the starting structure, and from the starting structure too where the guess goes far. A few collinear magnetic orders are tried wherever a moment survives, and the relaxation keeps the starting symmetry unless such an order lowers it. All this is at 0 K, for perfectly ordered crystals, without zero-point energy, spin–orbit coupling, a Hubbard U or long-range dispersion forces. VASP gives the energies, forces and stresses, and our own optimiser moves the atoms and the cell, with the stress corrected for the finite cutoff."}, "notes": ["Its formula, as written here, counts as 2 formula units."], "structure": {"cell": {"a": 6.034, "b": 10.462, "c": 6.938, "beta": 106.6}, "sites": [["Zn", "4g", 0, 0.1664, 0], ["P", "4i", 0.4448, 0, 0.8343], ["S", "4i", 0.2543, 0, 0.2417], ["S", "8j", 0.2428, 0.3373, 0.2418]], "relaxed_in": "LAK", "starting_structure": "a calculated one from the Materials Project", "before_relaxation": {"space_group": "C2/m", "cell": {"a": 6.011, "b": 10.41, "c": 7.493, "beta": 105.37}, "sites": [["Zn", "4g", 0, 0.167, 0], ["P", "4i", 0.4493, 0, 0.847], ["S", "4i", 0.245, 0, 0.2236], ["S", "8j", 0.2384, 0.3355, 0.2238]]}}, "values": {"volume_Å3_per_atom": 20.99, "density_g_per_cm3": 3.05, "formation_energy_eV_per_atom": -0.544, "band_gap_eV": 2.73, "least_direct_gap_eV": 3.14, "magnetic_order": "none"}, "notes_on_the_results": {"notes": ["Relaxed Zn₂P₂S₆ (its formula unit is taken as ZnPS₃): space group C2/m, 10 atoms in the primitive cell, 20.99 Å³ per atom, 3.05 g/cm³", "Neighbours: Zn has 6 S (4 at 2.59 and 2 at 2.60 Å) [ZnS₆ octahedron, angles 86 to 96°]. P has 3 S at 2.03 Å and 1 P at 2.20 Å. S1 has 1 P at 2.03 Å and 2 Zn at 2.59 Å. S2 has 1 P at 2.03 Å and 2 Zn at 2.59 and 2.60 Å. The shortest Zn–Zn distance is 3.48 Å.", "The strongest bonds, judged by their lengths, form layers, and the shortest contact between those is P–S at 3.94 Å.", "Formation energy: −0.544 eV per atom, from hcp Zn (space group P6_3/mmc), black P (space group Cmce; measured enthalpies usually start from red P or else from white P, which lies higher) and orthorhombic S₈ (space group Fddd).", "Magnetism: no moments survive from a start with parallel spins.", "Band gap (LAK): 2.73 eV, indirect, from a point near k = (0.33, 1, −0.4) to Γ. The least direct gap is 3.14 eV, at a point near k = (0.62, 0.14, −0.53). Here k is in the reciprocal axes of the conventional cell."]}, "run_times": {"this_calculation": ["VASP, LAK single point (10 atoms, 3×3×3 k-mesh, spin-polarised, light settings): 2.4 min on 4 vCPUs (Intel Xeon).", "The learned potential PET-OMat, finite-difference Hessian to precondition DFT's relaxation, 2 runs (10 atoms): 8 to 9 s each on 4 vCPUs (AMD EPYC).", "VASP, LAK relaxation, 2 runs (10 atoms): 3.0 min (3×3×3 k-mesh, 6 steps) and 6.3 min (100 k-points, 8 steps) on 16 vCPUs (Intel Xeon).", "VASP, LAK single point with band energies (10 atoms, 48 k-points, bands at 187 k-points): 3.7 min on 16 vCPUs (AMD EPYC).", "Together these used 3.7 vCPU-hours."]}}